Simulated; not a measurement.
{"formula": "AgInGeTe4", "space_group": "I-4", "property": "large polarons", "method": {"name": "r²SCAN+rVV10, by Fröhlich's model and Feynman's solution of it, from the band masses, the Born charges and the vibrations at Γ, with the response to a field in r²SCAN", "program": "dft", "known_error": "In our tests on six simple semiconductors and halides, the electrons' coupling lay within 20% of the value that follows from measurements in five (listed by Devreese, arXiv:cond-mat/0004497) and was half of it in CuCl (whose measured phonon we took from memory), and holes, edges of d or f bands and compounds of Pb, Bi or Po weren't tested."}, "notes": ["Spin–orbit coupling is left out. Where an edge is made of the levels of In or Te, other than s levels, it can change that carrier's mass severalfold, and the other values change with the mass.", "Masses are in electron masses, at the polar phonons' energy from each band edge, and α is the Fröhlich coupling. The model leaves out short-range forces, which can trap a carrier whatever its α.", "Here k is in the reciprocal vectors of the cell that is given.", "The remaining notes are on the crystal's structure and ground state.", "r²SCAN+rVV10 puts Cu's and Ag's filled d levels too high, so such a compound's gap is typically 0.6 to 1.1 eV too narrow, and can close.", "With spin–orbit coupling a gap in r²SCAN+rVV10 is usually too narrow, so it needn't be nearer the real one than the gap without."], "caution": "Some of these results are doubtful; see the notes after them.", "values": {"electron_frohlich_coupling": 0.335, "electron_polaron_binding_meV": 5.9, "electron_polaron_mass_m_e": 0.54, "hole_frohlich_coupling": 0.3, "hole_polaron_binding_meV": 5.2, "hole_polaron_mass_m_e": 0.4, "mean_longitudinal_polar_phonon_meV": 17}, "structure": {"cell": {"a": 6.145, "c": 11.901}, "sites": [["Ag", "2a", 0, 0, 0], ["In", "2c", 0, 0.5, 0.25], ["Ge", "2b", 0, 0, 0.5], ["Te", "8g", 0.2054, 0.2677, 0.6329]], "relaxed_in": "r²SCAN+rVV10", "starting_structure": "a guess, made by putting other elements into another crystal's structure, and relaxing or resizing it with learned potentials"}, "ground_state": {"method": "r²SCAN+rVV10", "program": "dft", "energy_above_hull_meV_per_atom": 0, "magnetic_order": "none"}, "notes_on_the_results": {"notes": ["ε∞ is 11.16 and ε₀ is 13.7, and 1/ε∞ − 1/ε₀, as a mean over directions, is 0.0163. The longitudinal polar modes that screen most lie between 7 and 29 meV. One mean stands for them only roughly.", "Electrons, at the zone-boundary point k = (0, 0, 1): the conductivity mass is 0.51, and α uses ⟨√m⟩² = 0.52. Summed over the polar modes, α is 0.34, and with a mean phonon of 17 meV the length √(ħ/2mω) is 20.6 Å. The polaron is bound by 5.9 meV, and its mass is 0.54. Another valley at Γ, 0.14 eV further from the gap, is left out.", "Holes, at Γ: the conductivity mass is 0.38, and α uses ⟨√m⟩² = 0.41, over 2 bands. Summed over the polar modes, α is 0.30, and with a mean phonon of 17 meV the length √(ħ/2mω) is 23.1 Å. The polaron is bound by 5.2 meV, and its mass is 0.40. With the band's anisotropy, the coupling is taken to add to the polaron's mass as α = 0.34 would in a round band. By direction and band, the masses run from about 0.082 to 2.6 or more, so one mass stands for them only roughly.", "With so narrow a calculated gap, ε∞ and a light band's mass can be far off, and the polarons' values with them."]}, "run_times": {"this_property": ["r²SCAN+rVV10 finite-difference Γ-point phonons with their ground state (7 atoms, 5×5×5 k-mesh): 58 s on 16 vCPUs (AMD EPYC).", "r²SCAN DFPT permittivity and Born charges with their ground state (7 atoms, 5×5×5 k-mesh, 7×7×7 k-mesh for the density and further k-points of its own for the field's response): 69 s on 16 vCPUs (AMD EPYC).", "r²SCAN+rVV10 single point with band energies, 5 runs (7 atoms, 5×5×5 k-mesh): from 10 s (bands at 8 k-points) to 22 s (bands at 49 k-points) on 4 vCPUs (AMD EPYC), summing to 76 s.", "Together these used 39 vCPU-minutes."]}}